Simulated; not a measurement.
{"material": "amorphous As₂₉Sb₁₀In₉Se₅₂", "nominal_atomic_percent": {"As": 29.0, "In": 9.0, "Sb": 10.0, "Se": 52.0}, "how_its_cells_were_made": "A learned potential (a NEP) cooled 6 melts of about 100 atoms (starting temperature 1200 K) at 0.7 K/ps, under 0.3 GPa, and another, PET-MAD, annealed them. VASP, in r²SCAN+rVV10 without spin, then relaxed each glass's atoms and volume at 0 K. The melts were cooled under a load, which was chosen to bring six trial glasses near their measured densities. So fast a quench leaves more disorder than a real glass has, and the composition may really crystallise or unmix.", "cell": "Number 3 of 6. One cell's values scatter about the glass's.", "atoms_in_the_cell": {"As": 29, "In": 9, "Sb": 10, "Se": 52}, "structure": {"method": "A learned potential's quench, last relaxed in r²SCAN+rVV10 by our DFT code.", "cubic_cell_side_angstrom": 14.213, "positions_angstrom": {"As": [[9.15, 12.08, 13.63], [4.8, 8.34, 11.25], [9.61, 4.01, 9.39], [13.85, 3.84, 12.33], [11.12, 14.16, 2.22], [8.4, 0.32, 8.45], [4.4, 9.32, 4.31], [9.71, 12.56, 11.23], [11.54, 6.99, 3.17], [3.97, 6.99, 3.57], [3.65, 9.1, 8.07], [0.03, 3.8, 5.73], [9.02, 2.48, 7.43], [7.66, 7.84, 1.63], [11.06, 5.16, 4.83], [3.12, 6.86, 9.15], [2.71, 12.13, 13.88], [7.15, 13.37, 3.5], [10.7, 13.68, 5.89], [3.44, 12.59, 7.11], [5.95, 0.77, 8.4], [2.26, 0.07, 8.59], [3.03, 5.6, 7.01], [12.53, 8.42, 4.95], [10.59, 11.84, 3.13], [11.54, 7.54, 13.77], [5.2, 14.13, 6.19], [6.81, 9.34, 12.45], [8.71, 0.57, 10.91]], "In": [[11.04, 8.11, 10.26], [5.73, 4.32, 9.83], [2.99, 1.55, 12.11], [4.7, 0.76, 1.27], [9.8, 7.66, 6.91], [8.9, 11.42, 8.85], [12.3, 0.52, 13.22], [13.73, 10.93, 0.75], [13.0, 1.45, 8.95]], "Sb": [[12.82, 3.2, 2.38], [2.89, 2.86, 7.58], [5.66, 5.99, 6.11], [6.28, 13.73, 11.26], [2.51, 4.61, 1.54], [0.87, 9.33, 11.53], [5.39, 4.28, 0.82], [13.95, 8.46, 8.01], [7.93, 6.94, 12.03], [14.18, 11.64, 5.95]], "Se": [[2.55, 9.1, 5.91], [5.36, 6.09, 12.06], [1.85, 10.34, 9.02], [6.2, 6.22, 2.82], [5.91, 8.92, 0.42], [11.13, 12.04, 7.55], [13.89, 10.03, 3.79], [13.29, 13.76, 1.27], [5.48, 2.65, 2.84], [11.35, 2.79, 10.52], [10.23, 9.2, 12.61], [2.26, 0.33, 0.3], [10.26, 9.23, 4.92], [5.02, 12.79, 2.61], [2.62, 7.24, 1.66], [0.18, 1.56, 11.63], [10.37, 3.61, 3.11], [11.22, 10.43, 1.34], [6.24, 6.55, 8.53], [8.86, 5.51, 5.78], [3.25, 3.53, 10.24], [2.12, 12.83, 5.11], [6.78, 12.39, 5.7], [6.82, 12.6, 13.54], [12.08, 3.2, 13.98], [11.29, 1.71, 6.8], [0.33, 3.54, 8.2], [1.06, 6.07, 5.78], [12.88, 13.69, 4.88], [0.81, 6.83, 9.84], [6.18, 8.57, 5.69], [3.13, 8.86, 12.86], [13.86, 8.37, 13.95], [8.54, 6.13, 0.18], [6.37, 11.79, 9.43], [0.62, 11.94, 12.64], [12.68, 10.03, 9.64], [11.7, 6.13, 11.86], [1.79, 2.54, 4.95], [8.73, 8.79, 9.01], [11.9, 6.6, 8.06], [1.89, 4.36, 13.25], [3.17, 13.53, 10.64], [1.99, 11.05, 1.65], [8.27, 11.48, 2.52], [12.01, 12.99, 11.3], [0.03, 13.4, 8.55], [13.54, 5.67, 2.54], [9.76, 0.19, 0.19], [6.01, 3.0, 7.47], [7.89, 3.49, 11.02], [5.38, 2.03, 13.24]]}}, "density": {"method": "The volume that VASP's r²SCAN+rVV10 gave after the learned potential's quench.", "known_error": "It was about 4% under the measured density in 32 chalcogenide glasses and films.", "g_per_cm3": 4.93}, "thermal_conductivity": {"method": "Calculated by the harmonic theory of Allen and Feldman, in r²SCAN+rVV10 without spin, by our plane-wave PAW DFT code. That relaxed the cell's atoms again at its volume, to 0.003 eV/Å, and found its force constants by perturbation theory, at 300 eV and Γ. They were interpolated to 4×4×4 wavevectors, with the long-ranged forces of the Born charges. A mode's diffusivity sums its couplings to the others by the heat flux, and we gave that sum's delta function a Gaussian's standard deviation of 0.38 meV, which is four spacings of the lower half of the modes. The modes have Bose–Einstein statistics, and the structure is frozen at every temperature. Anharmonicity, the long free paths of sound waves, any electrons' heat and a film's interfaces are left out.", "known_error": "It usually reads low, and it failed its check on changes. For about 35 chalcogenide glasses and films at room temperature, it gave a median of about 0.75 of the measured value, and 0.6 to 1.15 for eight in ten. Most bulk selenides read about 0.7, as did Ge₂Sb₂Te₅, the best-measured film, while one laboratory's films and two Te-rich glasses mostly read high. It followed the changes among bulk Ge–Ga–Se glasses, but among like tellurides it did worse than assuming none. Other temperatures are unchecked, and many such glasses soften or crystallise below 600 K.", "at_300_k_w_per_m_k": 0.162, "along_x_y_and_z_at_300_k_w_per_m_k": [0.18, 0.141, 0.165], "by_temperature_w_per_m_k": {"100 K": 0.146, "150 K": 0.155, "200 K": 0.159, "250 K": 0.161, "300 K": 0.162, "400 K": 0.163, "500 K": 0.164, "600 K": 0.164}}, "dielectric_response": {"method": "Perturbation theory in r²SCAN+rVV10 by our DFT code, on one shifted k-point, with the ions' part from the harmonic modes at Γ. One soft mode can dominate that part in a cell.", "known_error": "These weren't checked against measurements, and defect levels in a quenched cell's gap can inflate them. In 99 chalcogenide cells the electronic constant was a median 6% above that of a method in VASP, and the static one 9%. In this cell, the program warned that the k-points may be too few for this response.", "electronic_dielectric_constant": 9.6, "static_dielectric_constant": 18.7, "mean_born_charges_e": {"As": 1.11, "In": 3.14, "Sb": 2.96, "Se": -1.73}}, "run_times": ["r²SCAN+rVV10 relaxation, perturbation theory with a field and Allen–Feldman sums in our DFT code (100 atoms): 1,089 s on 16 vCPUs (AMD EPYC)."]}